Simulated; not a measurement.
{"formula": "V(PO4)F", "space_group": "C2/c", "property": "relaxed structure and formation energy", "method": {"name": "r²SCAN+U (U = 1 eV on V)", "program": "dft", "known_error": "On oxides and halides with a U in our tests, it missed measured formation enthalpies by 0.03 eV per atom and volumes by 1% on average. Its competing phases and elements may have used any of our builds. Put on one zero, their energies agreed within 0.13 meV per atom in nine of ten, but about one magnetic run in fifty ended in another state."}, "notes": ["A learned potential took the relaxation's first steps, and DFT finished it. No distortion of lower symmetry was looked for, except any that an order of spins or orbitals brings, so the crystal may be unstable against one.", "The hull is built from a list of measured and predicted phases of these elements, in the same method. Most of those were relaxed by a learned potential and then loosely by DFT, which in a few left the potential's cell as it was.", "The energies of the metals with a U, and of O₂, F₂ and Cl₂, each have a shift that is fitted to measured formation enthalpies.", "In our tests on fluorides of Cr and Co, the method favoured the metal's higher valence by about 0.2 eV per metal atom, which bears on the energy above the hull.", "A label such as O1 counts that element's sites, in the structure's order.", "The formation energy is relative to V's fitted energy, black P (measured enthalpies usually start from red P or else from white P, which lies higher), O₂'s fitted energy and F₂'s fitted energy.", "In our tests on six oxides and oxyhalides of Ti or V with one d electron, the gap in r²SCAN with a U was 0.1 to 0.7 eV too narrow in three, but about 0.8 too wide in the three whose measured gaps are only 0.1 to 0.2 eV.", "r²SCAN+U can choose the wrong magnetic order, or give one to a crystal that really has none.", "A U can give moments to a compound with one d electron that really has none, as it does the metal SrVO₃, and VO₂, whose ions really pair."], "caution": "Some of these results are doubtful; see the notes after them.", "values": {"formation_energy_eV_per_atom": -2.584, "energy_above_hull_meV_per_atom": 0, "band_gap_eV": 1.26, "gap_is_direct": true, "least_direct_gap_eV": 1.26, "density_g_per_cm3": 3.38, "volume_Å3_per_atom": 11.58, "magnetic_order": "ferromagnetic", "kind_of_order_is_decided_in_this_method": false, "net_moment_μB_per_formula_unit": 1.0, "dimensions_of_bonding": 3, "is_polar": false, "nearest_neighbours_Å": {"P–O": 1.52, "V–O": 1.84, "V–F": 1.94}, "neighbours": {"V": "4 O (2 at 1.84 and 2 at 1.92 Å) and 2 F at 1.94 Å [VO₄F₂ octahedron]", "P": "4 O (2 at 1.52 and 2 at 1.55 Å)", "O1": "1 P at 1.55 Å and 1 V at 1.84 Å (P–O–V 142°)", "O2": "1 P at 1.52 Å and 1 V at 1.92 Å (P–O–V 140°)", "F": "2 V at 1.94 Å (144° apart)"}, "shortest_distances_of_other_pairs_Å": {"V–V": 3.69}, "lowest_mixture_of_other_formulas": [{"formula": "VP2O7", "space_group": "P-1", "share_of_atoms": 0.714, "formation_energy_eV_per_atom": -2.462, "structure_is_from": "Alexandria"}, {"formula": "VOF2", "space_group": "Cc", "share_of_atoms": 0.286, "formation_energy_eV_per_atom": -2.88, "structure_is_from": "our own calculations"}], "energy_above_that_mixture_meV_per_atom": -3}, "structure": {"cell": {"a": 7.175, "b": 7.159, "c": 7.151, "beta": 118.05}, "sites": [["V", "4c", 0.25, 0.25, 0], ["P", "4e", 0, 0.1225, 0.25], ["O", "8f", 0.1044, 0.2525, 0.1537], ["O", "8f", 0.1705, 0.0069, 0.426], ["F", "4e", 0, 0.6663, 0.25]], "relaxed_in": "r²SCAN+U (U = 1 eV on V)", "before_relaxation": {"source": "a calculated one from the Materials Project", "space_group": "C2/c", "cell": {"a": 7.27, "b": 7.34, "c": 7.262, "beta": 117.6}, "sites": [["V", "4c", 0.25, 0.25, 0], ["P", "4e", 0, 0.1177, 0.25], ["O", "8f", 0.1032, 0.2472, 0.1546], ["O", "8f", 0.17, 0.0041, 0.4229], ["F", "4e", 0, 0.6683, 0.25]]}}, "notes_on_the_results": {"notes": ["Through its 4 O and 2 F, V shares corners with 2 V (V–F–V 144°) and 4 P. Through its 4 O, P shares corners with 4 V.", "Another structure of this formula, one from the Materials Project in space group P-1, lies 6 meV per atom above the crystal.", "The relaxed crystal is itself among the listed phases, one from the Materials Project, and the Materials Project or the COD lists a sample in its space group.", "The magnetic order is undecided, since the lowest states are too close to rank with confidence.", "The gap depends on the order: in r²SCAN+U and on the same k-points, another state, with opposed spins and no net moment, has a gap that is 0.11 eV wider.", "Occupations of the d shells' natural orbitals, out of 1 for each spin, with U = 1 eV on V: V, majority 0.98, 0.34, 0.25, 0.24, 0.22 and minority 0.30, 0.23, 0.18, 0.17, 0.10.", "The electrons with a U may settle in several states, and this is the lowest that a search found in this cell.", "The band gap is direct, at the zone-boundary point k = (0.5, 0.5, −0.5). Both edges of the gap belong to the majority spin. The valence bands are as high at a point near k = (0.06, 0.57, −0.06), to within 0.01 eV. Here k is in the reciprocal axes of the conventional cell."]}, "run_times": {"relaxation_and_ground_state": ["r²SCAN+U single point, 10 runs (14 atoms): from 7 s (32 k-points, spin-polarised, light settings) to 31 s (72 k-points, spin-polarised, light settings) on 4 vCPUs (AMD EPYC), summing to 2.8 min.", "r²SCAN+U single point, 14 runs (spin-polarised): from 5 s (14 atoms, 75 k-points, light settings) to 47 s (56 atoms, 96 k-points) on 16 vCPUs (AMD EPYC), summing to 3.7 min.", "r²SCAN+U search for the lowest filling of the orbitals, 2 runs (14 atoms, 18 k-points, spin-polarised, light settings): 12 to 48 s each on 4 vCPUs (AMD EPYC).", "r²SCAN+U relaxation (14 atoms, 63 k-points, spin-polarised, 8 steps): 12 s on 16 vCPUs (AMD EPYC).", "r²SCAN+U single point with band energies, 2 runs (14 atoms, 384 k-points, spin-polarised): 17 s (bands at 35 k-points) and 18 s (bands at 108 k-points) on 16 vCPUs (AMD EPYC).", "Together these used 87 vCPU-minutes."]}}